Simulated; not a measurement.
{"formula": "RbSb(PO4)2", "space_group": "P-3", "property": "effective masses", "method": {"name": "r²SCAN without spin–orbit coupling or phonons, as the bare bands' conductivity masses, averaged over each edge's carriers at 300 K", "program": "The DFT code and BoltzTraP2 26.3.1", "known_error": "We have no test on bands as narrow as its holes', whose masses depend strongly on the functional, and whose real carriers often hop as small polarons, while in our tests the electrons' masses of 12 semiconductors were 8% off HSE06's."}, "notes": ["A carrier's mass is the harmonic mean over directions.", "The distance to the next band is the least at one k-point, among the states within 0.1 eV of the edge.", "The remaining notes are on the crystal's structure and ground state.", "The gap in r²SCAN is typically 20 to 30% too narrow, by our tests."], "values": {"electron_mass_mₑ": 1.1, "electron_masses_by_direction_mₑ": {"in the ab plane": 0.95, "along c": 1.7}, "electron_density_of_states_mass_mₑ": 1.1, "effective_density_of_conduction_states_at_300_K_per_cm3": 2.7e+19, "conduction_bottom_at": "Γ", "distance_to_the_next_conduction_band_eV": 3.15, "hole_mass_mₑ": 3.7, "hole_masses_by_direction_mₑ": {"in the ab plane": 5.2, "along c": 2.3}, "hole_density_of_states_mass_mₑ": 5.9, "effective_density_of_valence_states_at_300_K_per_cm3": 3.6e+20, "valence_top_at": "A", "distance_to_the_next_valence_band_eV": 0.0}, "structure": {"cell": {"a": 4.818, "c": 8.828}, "sites": [["Rb", "1a", 0, 0, 0], ["Sb", "1b", 0, 0, 0.5], ["P", "2d", "1/3", "2/3", 0.3016], ["O", "2d", "1/3", "2/3", 0.1343], ["O", "6g", 0.0515, 0.3494, 0.3675]], "relaxed_in": "r²SCAN", "starting_structure": "a calculated one, made by putting other elements into a structure from the Materials Project or the Crystallography Open Database and relaxing it with the learned potential PET-OMat"}, "ground_state": {"method": "r²SCAN", "program": "dft", "energy_above_hull_meV_per_atom": 0, "magnetic_order": "none"}, "notes_on_the_results": {"notes": ["Two bands meet at the valence top, to within 5 meV."]}, "run_times": {"this_property": ["r²SCAN single point with band energies, 2 runs (12 atoms, 75 k-points): 9 s (bands at 34 k-points) and 16 s (bands at 68 k-points) on 4 vCPUs (Intel Xeon).", "r²SCAN single point with band energies, 3 runs (12 atoms, 75 k-points): from 7 s (bands at 194 k-points) to 15 s (bands at 320 k-points) on 16 vCPUs (AMD EPYC), summing to 29 s.", "BoltzTraP2, band interpolation and Boltzmann transport (12 atoms, 5 bands, 260 irreducible k-points): 6 s on 4 vCPUs (AMD EPYC).", "Together these used 9.8 vCPU-minutes."]}}